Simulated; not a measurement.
{"material": "amorphous In₄₆Sn₂₄Zn₂₀Ga₁₀ oxide", "nominal_atomic_percent": {"Ga": 3.97, "In": 18.25, "O": 60.32, "Sn": 9.52, "Zn": 7.94}, "how_its_cells_were_made": "The learned potential PET-MAD-S 1.6 cooled 6 melts of about 99 atoms (starting temperature 3500 to 4000 K) at 78 to 87 K/ps, with its pressure corrected to DFT's, to 45% of their starting temperature, and then to 300 K in a few ps. VASP, in r²SCAN+rVV10 without spin, then relaxed each glass's atoms and volume at 0 K. Springs kept the hot anions from pairing. So fast a quench leaves more disorder than a real glass has, and the composition may really crystallise or unmix.", "cell": "Number 1 of 6. One cell's values scatter about the glass's.", "atoms_in_the_cell": {"Ga": 4, "In": 18, "O": 59, "Sn": 9, "Zn": 8}, "structure": {"method": "A learned potential's quench, last relaxed in r²SCAN+rVV10 by our DFT code.", "cubic_cell_side_angstrom": 10.85, "positions_angstrom": {"Ga": [[8.37, 1.22, 8.89], [0.44, 9.58, 0.21], [8.81, 8.92, 2.46], [4.15, 0.57, 4.14]], "In": [[7.46, 2.55, 5.82], [6.23, 5.78, 6.55], [0.68, 7.22, 8.72], [1.17, 2.12, 5.57], [5.55, 8.59, 4.61], [5.29, 2.71, 8.41], [4.55, 5.79, 2.04], [1.76, 1.19, 1.93], [7.92, 8.73, 8.29], [10.52, 3.42, 3.02], [5.58, 10.76, 6.9], [1.99, 9.37, 5.19], [9.57, 5.0, 6.12], [0.25, 7.25, 3.16], [1.03, 1.75, 9.61], [9.71, 4.07, 9.17], [7.47, 3.48, 0.81], [8.56, 8.14, 5.38]], "O": [[5.2, 10.2, 3.1], [3.0, 1.38, 10.79], [2.57, 6.24, 8.65], [0.45, 1.45, 3.56], [8.61, 3.86, 2.53], [0.38, 0.55, 0.47], [3.38, 4.89, 0.57], [4.02, 9.92, 5.51], [6.43, 5.05, 1.95], [0.04, 5.46, 7.74], [4.43, 0.83, 8.29], [7.52, 9.33, 3.98], [3.51, 3.66, 8.73], [2.32, 9.95, 3.1], [5.88, 1.12, 4.98], [8.5, 1.23, 4.42], [8.72, 3.59, 7.41], [4.38, 8.94, 8.77], [10.4, 8.52, 1.41], [10.72, 5.46, 2.14], [1.81, 0.02, 8.73], [10.63, 8.98, 9.43], [3.17, 1.76, 5.21], [0.64, 0.0, 5.87], [6.77, 6.84, 4.7], [5.58, 3.74, 6.56], [2.57, 4.64, 6.01], [6.99, 1.52, 7.59], [7.67, 4.48, 5.09], [5.57, 6.01, 8.8], [1.59, 8.57, 7.25], [10.09, 9.06, 3.96], [8.5, 5.16, 10.52], [8.67, 2.49, 10.18], [9.52, 9.03, 6.99], [2.36, 9.32, 0.22], [10.81, 3.73, 5.03], [0.29, 6.34, 10.53], [8.33, 7.14, 2.17], [5.7, 2.96, 10.49], [8.01, 6.61, 7.42], [1.09, 2.64, 7.57], [3.72, 1.62, 2.57], [4.06, 4.77, 3.82], [5.1, 10.61, 0.2], [4.68, 7.62, 0.92], [9.51, 6.42, 4.55], [7.6, 10.49, 9.31], [2.07, 6.88, 2.01], [1.27, 3.26, 1.69], [4.42, 6.98, 6.17], [1.55, 7.35, 4.81], [0.86, 3.84, 9.88], [6.51, 1.86, 1.98], [6.65, 9.05, 6.57], [10.11, 0.89, 8.43], [8.02, 10.38, 1.67], [7.24, 7.99, 10.12], [4.11, 7.51, 3.5]], "Sn": [[1.4, 5.08, 0.81], [1.89, 4.42, 7.9], [7.8, 5.57, 3.37], [3.53, 10.5, 9.7], [3.23, 8.57, 1.91], [4.81, 1.64, 0.91], [3.14, 6.18, 4.85], [7.02, 0.38, 3.29], [0.22, 10.12, 7.74]], "Zn": [[4.09, 5.21, 9.7], [9.5, 6.53, 0.73], [6.94, 9.88, 0.15], [4.1, 3.42, 5.29], [10.1, 0.13, 4.33], [5.29, 7.74, 9.97], [3.43, 7.74, 7.64], [7.39, 6.11, 9.36]]}}, "density": {"method": "The volume that VASP's r²SCAN+rVV10 gave after the learned potential's quench.", "known_error": "It was 4% from the measured density (root mean square) in 45 oxide glasses and dense films.", "g_per_cm3": 6.34}, "thermal_conductivity": {"method": "Calculated by the harmonic theory of Allen and Feldman, in r²SCAN+rVV10 without spin, by our plane-wave PAW DFT code. That relaxed the cell's atoms again at its volume, to 0.003 eV/Å, and found its force constants by perturbation theory, at 500 eV and Γ. They were interpolated to 4×4×4 wavevectors, with the long-ranged forces of the Born charges. A mode's diffusivity sums its couplings to the others by the heat flux, and we gave that sum's delta function a Gaussian's standard deviation of 1 meV, which is four spacings of the lower half of the modes. The modes have Bose–Einstein statistics, and the structure is frozen at every temperature. Anharmonicity, the long free paths of sound waves, any electrons' heat and a film's interfaces are left out.", "known_error": "It usually reads low, and it failed its check on films. For about 55 bulk oxide glasses at room temperature, it gave a median 0.8 of the measured value, and 0.65 to 1.1 for eight in ten. About a quarter of those were measured as diffusivities, which we multiplied by our own heat capacities. For 19 oxide and nitride films the median was 0.8 too, but that range was 0.5 to 1.6, and it predicted the changes between one laboratory's films no better than assuming none. In–Zn and In–Ga–Zn oxides read 0.45 to 0.75, and no oxide of Hf or Zr could be checked. Other temperatures are nearly unchecked, and the cold values can be much lower still, as Si₃N₄'s was at 100 K.", "at_300_k_w_per_m_k": 0.747, "along_x_y_and_z_at_300_k_w_per_m_k": [0.703, 0.771, 0.767], "by_temperature_w_per_m_k": {"100 K": 0.428, "150 K": 0.555, "200 K": 0.643, "250 K": 0.704, "300 K": 0.747, "400 K": 0.799, "500 K": 0.827, "600 K": 0.844}}, "dielectric_response": {"method": "Perturbation theory in r²SCAN+rVV10 by our DFT code, on a shifted 2×2×2 mesh, with the ions' part from the harmonic modes at Γ. One soft mode can dominate that part in a cell.", "known_error": "These weren't themselves checked against measurements. In 356 oxide cells both constants were a median 2% above those of a method in VASP, whose static constant erred by about 25% against measured oxides. That one was 1.6 to 1.8 times too high for five of nine films with much La or Zr, and only 0.4 to 0.6 of the four highest measured constants, those of Nb₂O₅, SrTa₂O₆, LaLuO₃ and a bismuth borate.", "electronic_dielectric_constant": 4.21, "static_dielectric_constant": 13.2, "mean_born_charges_e": {"Ga": 2.97, "In": 3.27, "O": -2.09, "Sn": 3.93, "Zn": 2.11}}, "run_times": ["r²SCAN+rVV10 relaxation, perturbation theory with a field and Allen–Feldman sums in our DFT code (98 atoms): 905 s on 16 vCPUs (AMD EPYC)."]}